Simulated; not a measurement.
{"series": "on bare Ru(0001): M(C₅H₅)₂ dissociates at its bond to Cp", "what_changes": "the central atom M", "about": "These values are gathered from the members' own records, and the series may have further members that aren't given here. A pair of members is compared in the methods that have both. The methods disagree on it if two put it in opposite orders, each by more than any stated margin, and it's otherwise too close to tell if one is within that margin. Signs are counted likewise. A percentage is null where the mean size is within the margin. Agreement between methods doesn't show that they're right.", "quantities": [{"quantity": "the barrier from the lowest earlier minimum on the surface to the saddle, in eV", "methods_and_checks": ["Plane-wave PAW DFT on slabs in the DFT code, with no zero-point terms. A learned potential proposed the structures, r²SCAN+rVV10 converged them, and any other method is a single point on those. This sort of step missed our check against measurements. Against 10 barriers from the gas to the dissociation of H₂, CH₄ and NH₃ on elemental metals, derived from experiments, r²SCAN+rVV10 was off by 0.34 eV on average (55% of their mean size), and too low in 9. Of 24 differences over 0.3 eV between those cases, r²SCAN+rVV10 had the right sign in 24, and was off by 0.26 eV (35%) on average. Most of the references are for a rigid face, where ours relaxes. That of H₂ on Ru is on the way in from the gas, where ours is a later saddle. No precursor was checked. RPBE has no dispersion term, so can put a state that dispersion binds, as it does a large adsorbed molecule, far too high. The methods' agreement is therefore also counted without it."], "members": [{"member": "Co", "note": "Its own record lists a doubt. Its saddle is very loose, or another motion's.", "r²SCAN+rVV10": 0.47, "rev-vdW-DF2": 0.65, "RPBE": 0.64}, {"member": "Ru", "note": "Its own record lists a doubt. Its path starts with one bond already parted, for which no saddle was located. Its saddle is very loose, or another motion's.", "r²SCAN+rVV10": 0.12, "rev-vdW-DF2": 0.09, "RPBE": 0.11}], "agreement": {"margin": 0.03, "all methods but RPBE": {"on_each_member's_sign": {"agree": 2, "disagree": 0}, "on_each_pair's_order": {"agree": 1, "disagree": 0}}, "all methods": {"on_each_member's_sign": {"agree": 2, "disagree": 0}, "on_each_pair's_order": {"agree": 1, "disagree": 0}}, "rev-vdW-DF2 against r²SCAN+rVV10": {"on_each_member's_sign": {"agree": 2, "disagree": 0}, "on_each_pair's_order": {"agree": 1, "disagree": 0}, "mean_difference": 0.075, "mean_absolute_difference_as_percent_of_the_mean_size": 35.6, "mean_absolute_difference_in_changes_between_members_as_percent_of_their_mean_size": 60.0}, "RPBE against r²SCAN+rVV10": {"on_each_member's_sign": {"agree": 2, "disagree": 0}, "on_each_pair's_order": {"agree": 1, "disagree": 0}, "mean_difference": 0.08, "mean_absolute_difference_as_percent_of_the_mean_size": 30.5, "mean_absolute_difference_in_changes_between_members_as_percent_of_their_mean_size": 51.4}}}, {"quantity": "the largest rise on the whole way from the reactants to the products, any desorption included, in eV", "methods_and_checks": ["Plane-wave PAW DFT on slabs in the DFT code, with no zero-point terms. A learned potential proposed the structures, r²SCAN+rVV10 converged them, and any other method is a single point on those. This sort of step missed our check against measurements. Against 10 barriers from the gas to the dissociation of H₂, CH₄ and NH₃ on elemental metals, derived from experiments, r²SCAN+rVV10 was off by 0.34 eV on average (55% of their mean size), and too low in 9. Of 24 differences over 0.3 eV between those cases, r²SCAN+rVV10 had the right sign in 24, and was off by 0.26 eV (35%) on average. Most of the references are for a rigid face, where ours relaxes. That of H₂ on Ru is on the way in from the gas, where ours is a later saddle. No precursor was checked. RPBE has no dispersion term, so can put a state that dispersion binds, as it does a large adsorbed molecule, far too high. The methods' agreement is therefore also counted without it."], "members": [{"member": "Co", "note": "Its own record lists a doubt. Its saddle is very loose, or another motion's.", "r²SCAN+rVV10": 0.47, "rev-vdW-DF2": 0.65, "RPBE": 0.64}, {"member": "Ru", "note": "Its own record lists a doubt. Its path starts with one bond already parted, for which no saddle was located. Its saddle is very loose, or another motion's.", "r²SCAN+rVV10": 0.12, "rev-vdW-DF2": 0.09, "RPBE": 0.11}], "agreement": {"margin": 0.03, "all methods but RPBE": {"on_each_member's_sign": {"agree": 2, "disagree": 0}, "on_each_pair's_order": {"agree": 1, "disagree": 0}}, "all methods": {"on_each_member's_sign": {"agree": 2, "disagree": 0}, "on_each_pair's_order": {"agree": 1, "disagree": 0}}, "rev-vdW-DF2 against r²SCAN+rVV10": {"on_each_member's_sign": {"agree": 2, "disagree": 0}, "on_each_pair's_order": {"agree": 1, "disagree": 0}, "mean_difference": 0.075, "mean_absolute_difference_as_percent_of_the_mean_size": 35.6, "mean_absolute_difference_in_changes_between_members_as_percent_of_their_mean_size": 60.0}, "RPBE against r²SCAN+rVV10": {"on_each_member's_sign": {"agree": 2, "disagree": 0}, "on_each_pair's_order": {"agree": 1, "disagree": 0}, "mean_difference": 0.08, "mean_absolute_difference_as_percent_of_the_mean_size": 30.5, "mean_absolute_difference_in_changes_between_members_as_percent_of_their_mean_size": 51.4}}}, {"quantity": "the saddle's energy from the gas, in eV", "methods_and_checks": ["Plane-wave PAW DFT on slabs in the DFT code, with no zero-point terms. A learned potential proposed the structures, r²SCAN+rVV10 converged them, and any other method is a single point on those. This sort of step missed our check against measurements. Against 10 barriers from the gas to the dissociation of H₂, CH₄ and NH₃ on elemental metals, derived from experiments, r²SCAN+rVV10 was off by 0.34 eV on average (55% of their mean size), and too low in 9. Of 24 differences over 0.3 eV between those cases, r²SCAN+rVV10 had the right sign in 24, and was off by 0.26 eV (35%) on average. Most of the references are for a rigid face, where ours relaxes. That of H₂ on Ru is on the way in from the gas, where ours is a later saddle. No precursor was checked. RPBE has no dispersion term, so can put a state that dispersion binds, as it does a large adsorbed molecule, far too high. The methods' agreement is therefore also counted without it."], "members": [{"member": "Co", "note": "Its own record lists a doubt. Its saddle is very loose, or another motion's.", "r²SCAN+rVV10": -1.45, "rev-vdW-DF2": -1.01, "RPBE": 0.67}, {"member": "Ru", "note": "Its own record lists a doubt. Its path starts with one bond already parted, for which no saddle was located. Its saddle is very loose, or another motion's.", "r²SCAN+rVV10": -2.63, "rev-vdW-DF2": -2.29, "RPBE": 0.07}], "agreement": {"margin": 0.03, "all methods but RPBE": {"on_each_member's_sign": {"agree": 2, "disagree": 0}, "on_each_pair's_order": {"agree": 1, "disagree": 0}}, "all methods": {"on_each_member's_sign": {"agree": 0, "disagree": 2}, "on_each_pair's_order": {"agree": 1, "disagree": 0}}, "rev-vdW-DF2 against r²SCAN+rVV10": {"on_each_member's_sign": {"agree": 2, "disagree": 0}, "on_each_pair's_order": {"agree": 1, "disagree": 0}, "mean_difference": 0.39, "mean_absolute_difference_as_percent_of_the_mean_size": 19.1, "mean_absolute_difference_in_changes_between_members_as_percent_of_their_mean_size": 8.5}, "RPBE against r²SCAN+rVV10": {"on_each_member's_sign": {"agree": 0, "disagree": 2}, "on_each_pair's_order": {"agree": 1, "disagree": 0}, "mean_difference": 2.41, "mean_absolute_difference_as_percent_of_the_mean_size": 118.1, "mean_absolute_difference_in_changes_between_members_as_percent_of_their_mean_size": 49.2}}}, {"quantity": "the reaction energy, in eV", "methods_and_checks": ["Plane-wave PAW DFT on slabs in the DFT code, with no zero-point terms. A learned potential proposed the structures, r²SCAN+rVV10 converged them, and any other method is a single point on those. This sort of step missed our check against measurements. Against 10 barriers from the gas to the dissociation of H₂, CH₄ and NH₃ on elemental metals, derived from experiments, r²SCAN+rVV10 was off by 0.34 eV on average (55% of their mean size), and too low in 9. Of 24 differences over 0.3 eV between those cases, r²SCAN+rVV10 had the right sign in 24, and was off by 0.26 eV (35%) on average. Most of the references are for a rigid face, where ours relaxes. That of H₂ on Ru is on the way in from the gas, where ours is a later saddle. No precursor was checked. RPBE has no dispersion term, so can put a state that dispersion binds, as it does a large adsorbed molecule, far too high. The methods' agreement is therefore also counted without it."], "members": [{"member": "Co", "note": "Its own record lists a doubt.", "r²SCAN+rVV10": -4.29, "rev-vdW-DF2": -4.06, "RPBE": -1.79}, {"member": "Ru", "note": "Its own record lists a doubt.", "r²SCAN+rVV10": -3.62, "rev-vdW-DF2": -3.22, "RPBE": -0.98}], "agreement": {"margin": 0.03, "all methods but RPBE": {"on_each_member's_sign": {"agree": 2, "disagree": 0}, "on_each_pair's_order": {"agree": 1, "disagree": 0}}, "all methods": {"on_each_member's_sign": {"agree": 2, "disagree": 0}, "on_each_pair's_order": {"agree": 1, "disagree": 0}}, "rev-vdW-DF2 against r²SCAN+rVV10": {"on_each_member's_sign": {"agree": 2, "disagree": 0}, "on_each_pair's_order": {"agree": 1, "disagree": 0}, "mean_difference": 0.315, "mean_absolute_difference_as_percent_of_the_mean_size": 8.0, "mean_absolute_difference_in_changes_between_members_as_percent_of_their_mean_size": 25.4}, "RPBE against r²SCAN+rVV10": {"on_each_member's_sign": {"agree": 2, "disagree": 0}, "on_each_pair's_order": {"agree": 1, "disagree": 0}, "mean_difference": 2.57, "mean_absolute_difference_as_percent_of_the_mean_size": 65.0, "mean_absolute_difference_in_changes_between_members_as_percent_of_their_mean_size": 20.9}}}]}